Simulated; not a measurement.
{"formula": "C14H20CuN10O8", "space_group": "P-1", "property": "Bader charges", "method": {"name": "r²SCAN+rVV10, with Bader's analysis of the density", "program": "our DFT code", "known_error": "In our tests on over 100 crystals, our DFT code's and VASP's mean charges of an element differed by 0.01 e in the median, and by about 0.3 e at most, in perchlorates, where our DFT code's match a calculation with all the electrons."}, "notes": ["Sites are numbered by element in the order of the structure's list, and are given only where an element's atoms differ by 0.05 e or more.", "A Bader charge is not an oxidation state: in a salt it's usually smaller, and in an alloy it also counts how the atoms share the space.", "Our own script averages the atoms' charges, and gives any maximum of the density on a bond between two like atoms of a non-metal or metalloid to those atoms.", "The remaining notes are on the crystal's structure and ground state.", "Without a U, the gap in r²SCAN+rVV10 of a compound with moments on an open d shell can be several times too narrow.", "r²SCAN+rVV10 can choose the wrong magnetic order, or give one to a crystal that really has none."], "caution": "The crystal's structure or ground state is in some doubt; see the notes after the results.", "structure": {"cell": {"a": 8.009, "b": 8.11, "c": 8.978, "alpha": 117.51, "beta": 102.78, "gamma": 98.33}, "sites": [["Cu", "1a", 0, 0, 0], ["C", "2i", -0.0037, 0.6638, 0.2399], ["C", "2i", 0.0725, 0.8234, 0.2305], ["C", "2i", 0.1151, 0.2857, 0.3974], ["C", "2i", 0.1659, 0.4283, 0.8949], ["C", "2i", 0.2192, 0.4767, 0.5216], ["C", "2i", 0.3162, 0.5304, 0.4337], ["C", "2i", 0.3305, 0.3608, 0.1238], ["O", "2i", 0.2603, 0.8934, 0.9322], ["O", "2i", 0.3032, 0.9393, 0.6525], ["O", "2i", 0.3992, 0.1579, 0.5915], ["O", "2i", 0.4819, 0.8001, 0.1475], ["N", "2i", 0.0376, 0.1697, 0.9007], ["N", "2i", 0.1473, 0.2249, 0.2436], ["N", "2i", 0.1824, 0.3251, 0.9767], ["N", "2i", 0.27, 0.3766, 0.2681], ["N", "2i", 0.4063, 0.0985, 0.6968], ["H", "2i", 0.0183, 0.1901, 0.4102], ["H", "2i", 0.0529, 0.6222, 0.333], ["H", "2i", 0.199, 0.933, 0.3135], ["H", "2i", 0.2212, 0.5661, 0.6559], ["H", "2i", 0.2691, 0.5587, 0.9423], ["H", "2i", 0.3005, 0.914, 0.8452], ["H", "2i", 0.3601, 0.8875, 0.0126], ["H", "2i", 0.3894, 0.2408, 0.0793], ["H", "2i", 0.4104, 0.664, 0.4723], ["H", "2i", 0.4268, 0.498, 0.1702]], "relaxed_in": "r²SCAN+rVV10", "starting_structure": "a measured one from the Crystallography Open Database"}, "values": {"mean_charges_e": {"Cu": 1.21, "C": 0.36, "O": -0.76, "N": -0.49, "H": 0.24}, "charges_of_unlike_sites_e": {"C1": 0.01, "C2": 0.48, "C3": 0.49, "C4": 0.4, "C5": 0.0, "C6": 0.39, "C7": 0.73, "O1": -1.26, "O2": -0.59, "O3": -0.55, "O4": -0.63, "N1": -0.79, "N2": -0.79, "N3": -0.87, "N4": -0.89, "N5": 0.89, "H1": 0.14, "H2": 0.11, "H3": 0.16, "H4": 0.11, "H5": 0.16, "H6": 0.62, "H7": 0.62, "H8": 0.12, "H9": 0.18, "H10": 0.15}, "mean_basin_volumes_Å3": {"Cu": 9.7, "C": 10.2, "O": 16.7, "N": 9.8, "H": 4.7}}, "ground_state": {"method": "r²SCAN+rVV10", "program": "our DFT code", "energy_above_hull_meV_per_atom": 385, "magnetic_order": "ferromagnetic", "kind_of_order_is_decided_in_this_method": false}, "notes_on_the_results": {"notes": ["The remaining notes are on the crystal's structure and ground state.", "Its volume ends 8% smaller than in the measured structure from which it began. The calculation leaves out thermal and zero-point expansion.", "The magnetic order is undecided, since the lowest states are too close to rank with confidence. The spins lie 8.0 Å or more apart and hardly couple, so they would be paramagnetic at all but the lowest temperatures."]}, "run_times": {"this_property": ["Our DFT code, r²SCAN+rVV10 single point with Bader charges (53 atoms, 120 k-points, spin-polarised): 2.6 min on 16 vCPUs (Intel Xeon)."]}}